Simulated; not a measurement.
{"formula": "Cs8H3Br4Cl", "space_group": "R-3m", "property": "Bader charges", "method": {"name": "r²SCAN+rVV10, with Bader's analysis of the density", "program": "our DFT code", "known_error": "In our tests on over 100 crystals, our DFT code's and VASP's mean charges of an element differed by 0.01 e in the median, and by about 0.3 e at most, in perchlorates, where our DFT code's match a calculation with all the electrons."}, "notes": ["A Bader charge is not an oxidation state: in a salt it's usually smaller, and in an alloy it also counts how the atoms share the space.", "Our own script averages the atoms' charges, and gives any maximum of the density on a bond between two like atoms of a non-metal or metalloid to those atoms.", "The remaining notes are on the crystal's structure and ground state.", "The gap in r²SCAN+rVV10 is typically 20 to 30% too narrow, by our tests."], "structure": {"cell": {"a": 9.71, "c": 23.945}, "sites": [["Cs", "6c", 0, 0, 0.2396], ["Cs", "18h", 0.1615, 0.8385, 0.0926], ["H", "9d", 0.5, 0, 0.5], ["Br", "3a", 0, 0, 0], ["Br", "9e", 0.5, 0, 0], ["Cl", "3b", 0, 0, 0.5]], "relaxed_in": "r²SCAN+rVV10", "starting_structure": "a calculated one from the Alexandria database"}, "values": {"mean_charges_e": {"Cs": 0.81, "H": -0.77, "Br": -0.83, "Cl": -0.85}, "mean_basin_volumes_Å3": {"Cs": 41.9, "H": 23.9, "Br": 47.5, "Cl": 37.6}}, "ground_state": {"method": "r²SCAN+rVV10", "program": "our DFT code", "energy_above_hull_meV_per_atom": 45, "magnetic_order": "none"}, "notes_on_the_results": {"notes": ["The basins leave out 3% of the cell, where the density is under 0.001 electrons per bohr³."]}, "run_times": {"this_property": ["Our DFT code, r²SCAN+rVV10 single point with Bader charges (16 atoms, 4×4×4 k-mesh): 59 s on 4 vCPUs (Intel Xeon)."]}}